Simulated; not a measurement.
{"formula": "GaSb", "space_group": "F-43m", "property": "a dopant's or impurity's charge states, levels and formation energy", "of": {"defect": "Cd on Ga's site"}, "series": ["Guests on Ga's site in GaSb (F-43m)", "Cd on Ga's site in different crystals"], "results": {"r²SCAN+rVV10": {"method": {"name": "r²SCAN+rVV10 supercell at one k-point, searched from several starting structures in PBEsol, corrected for its size, and set against HSE06's band edges, with the energies of the states that are stable or nearly so from a larger supercell of 128 atoms at four k-points", "program": "VASP 6.6.1 for the supercells and the alignment of the band edges, and our DFT code for the host's permittivities, gap in HSE06 and competing phases, with our own scripts for the search, the relaxations and the size correction", "known_error": "As it's run here, 23 levels of single acceptors were 0.20 eV from measured ones on average, or 48% of their mean depth, and mostly too deep. It gave no value for 1 more, which may be the harder ones. The tests of the method as it's run here weren't blind: the calculation, and our rules for which values count, were refined after results on those cases had been seen, though nothing was fitted to them. With earlier builds and no larger supercell, a blind test missed our pass mark on 15 acceptors, whose depths were 0.20 eV from measured ones on average (75% of the mean depth), and mostly too large. Formation energies were checked only for 8 interstitial 3d metals in Si, and were 0.43 eV (16%) from measured ones on average, and mostly too low.", "formation_energies": "They are VASP's, all raised by 0.01 eV, which is our DFT code's difference from it on single points at a charge of −1, each with its own elements. That is because VASP's PAW files here are lighter."}, "values": {"host_band_gap_in_HSE06_eV": 0.88, "stable_charges": [0, -1], "transition_levels": [{"charges": "0/-1", "rests_on": "a hydrogen-like model with r²SCAN's band mass", "above_valence_band_eV": 0.02, "below_conduction_band_eV": 0.86, "kind": "shallow acceptor"}], "formation_energy_with_fermi_level_at_valence_band_top_eV": {"0": 0.7, "-1": 0.71}, "formation_energy_with_fermi_level_in_mid_gap_eV": 0.27, "growth_for_these_energies": {"favours_the_defect": "most", "chemical_potentials_from_elements_at_0_K_eV": {"Cd": -0.16, "Ga": -0.42}, "in_equilibrium_with": ["solid CdSb from the Materials Project"]}}, "bader_charges": {"method": "Bader's partition of r²SCAN+rVV10's density in our DFT code, on VASP's structures and spins, in units of e. They are usually much smaller than formal charges.", "by_the_cell's_charge": {"−1": {"guest": 0.26, "atom_that_it_replaces": 0.37, "nearest_neighbours": [{"element": "Sb", "count": 4, "mean_charge": -0.41, "in_the_perfect_crystal": -0.37}]}}}, "second_code": {"method": "Our DFT code repeated the stable states in r²SCAN+rVV10 as single points on VASP's structures and spins, with its own PAW files and its own energies of the elements. It then searched each for a lower electronic state, with the spin free and the atoms held. The structures, the band edges, any change in a larger supercell and any hydrogen-like estimate are taken from the first calculation, so those aren't checked.", "formation_energy_from_the_elements_in_mid_gap": {"VASP_eV": 0.52, "dft_eV": 0.53, "difference_as_percent": 1.0}, "search_by_charge": {"−1": "It found no state more than 0.05 eV lower."}}}, "HSE06": {"method": {"name": "HSE06 supercell at one k-point, with the atoms relaxed from where r²SCAN+rVV10 left them after a search in PBEsol, and corrected for its size, with r²SCAN+rVV10's changes of energy in a larger supercell of 128 atoms at four k-points", "program": "Our DFT code, after the semilocal runs in VASP 6.6.1, with our own scripts for the search, the relaxations and the size correction", "known_error": "As it's run here, 22 levels of single acceptors were 0.12 eV from measured ones on average, or 29% of their mean depth. It gave no value for 2 more, which may be the harder ones. The tests of the method as it's run here weren't blind: the calculation, and our rules for which values count, were refined after results on those cases had been seen, though nothing was fitted to them."}, "values": {"host_band_gap_eV": 0.88, "stable_charges": [0, -1], "transition_levels": [{"charges": "0/-1", "above_valence_band_eV": 0.11, "below_conduction_band_eV": 0.77, "doubt": "Its hole may be widely spread, which in so small a cell makes it too deep"}]}}, "DD-RSH-CAM": {"method": {"name": "DD-RSH-CAM supercell at one k-point, with the atoms relaxed from where r²SCAN+rVV10 left them after a search in PBEsol, and corrected for its size, with r²SCAN+rVV10's changes of energy in a larger supercell of 128 atoms at four k-points", "program": "Our DFT code, after the semilocal runs in VASP 6.6.1, with our own scripts for the search, the relaxations and the size correction", "known_error": "As it's run here, 20 levels of single acceptors were 0.53 eV from measured ones on average, or 122% of their mean depth, and mostly too deep. We count that as a miss. It gave no value for 4 more, which may be the harder ones. The tests of the method as it's run here weren't blind: the calculation, and our rules for which values count, were refined after results on those cases had been seen, though nothing was fitted to them."}, "values": {"host_band_gap_eV": 1.01, "stable_charges": [0, -1], "transition_levels": [{"charges": "0/-1", "above_valence_band_eV": 0.17, "below_conduction_band_eV": 0.85, "doubt": "Its hole may be widely spread, which in so small a cell makes it too deep"}]}}}, "agreement": "The functionals r²SCAN+rVV10, HSE06 and DD-RSH-CAM agree that this defect can turn negative (an acceptor level), and that it is stable at a charge of 0 and −1. A level counts here however deep it is, and needn't dope the crystal. The one level that can be compared is (0/−1): r²SCAN+rVV10, HSE06 and DD-RSH-CAM put it 2%, 12% and 17% of the way up their gaps, and differ by 15% of the gap. In r²SCAN+rVV10 it is taken as shallow, with a hydrogen-like model's depth. These results aren't independent: the hybrids start from r²SCAN+rVV10's structures and spins, or from each other's, and try no other charge, and r²SCAN+rVV10 takes HSE06's band edges.", "formation_energy_from_the_elements_in_mid_gap": {"about": "The guest comes from its element at 0 K, and any atom that it replaces returns to its own, so no compound limits their chemical potentials. The Fermi level is in the middle of HSE06's gap, and each method has its own lowest charge there. The elements have r²SCAN's structures and magnetic orders in each method, but for weak moments and moves worth under 0.05 eV, and any change that r²SCAN found in a larger supercell is added in each. Unless it's noted otherwise, the r²SCAN and rev-vdW-DF2 values are VASP's, shifted by our DFT code's difference from it on single points in r²SCAN. The HSE06 value comes from the same code and supercells as its levels, with no dispersion forces. The rev-vdW-DF2 value comes from single points in VASP on r²SCAN's structures and spins, at each charge within 0.5 eV of the lowest in r²SCAN. HSE06's and rev-vdW-DF2's formation energies haven't been checked against measurements.", "r²SCAN+rVV10": {"program": "VASP, shifted towards our DFT code", "charge": -1, "energy_eV": 0.53}, "HSE06": {"program": "our DFT code", "charge": -1, "energy_eV": 0.56, "by_charge_with_fermi_level_at_valence_band_top_eV": {"0": 0.89, "−1": 1.0}}, "rev-vdW-DF2": {"program": "VASP, shifted towards our DFT code", "charge": -1, "energy_eV": 0.56}, "agreement": {"on_the_sign": "they agree", "spread_eV": 0.03, "spread_as_percent_of_the_mean_size": 5}}, "explaining_quantities": {"about": "These are for the first supercell, and the charges that came out stable, except those whose energy is only an estimate. Each functional relaxes from the last one's structure, and stops once it's predicted to gain under 8 meV more (16 in r²SCAN, after its first step), so distances may be a few hundredths of an Å off its own minimum, or still the last one's. One k-point can split bonds that should be equal, by as much as 6% for a soft centre in a narrow gap, and so a splitting of that size doesn't show a real distortion. A guest's move off its site may be false too. Orbitals are Kohn–Sham ones at the supercell's one k-point, which misses the band edges, and count from that functional's own valence-band top with no correction for the cell's charge, so they aren't transition levels. The nearest atoms needn't all be bonded.", "host_band_edges_on_r²SCAN+rVV10's_structure_with_the_mean_potentials_aligned": {"r²SCAN+rVV10": {"valence_band_top_eV": 0.0, "conduction_band_bottom_eV": 0.5}, "HSE06": {"valence_band_top_eV": -0.2, "conduction_band_bottom_eV": 0.67}}, "host_static_permittivity_in_r²SCAN_principal_values": [16.3, 16.3, 16.3], "r²SCAN+rVV10": {"moments_and_shares": "within VASP's atomic spheres", "nearest_atoms_of_the_replaced_atom_Å": {"Sb": [2.64, 2.64, 2.64, 2.64]}, "by_charge": {"-1": {"nearest_atoms_Å": {"Sb": [2.72, 2.72, 2.73, 2.73]}, "guest_off_its_site_Å": 0.01, "largest_move_of_a_host_atom_Å": 0.08, "the_cell's_moment_μB": 0, "highest_filled_orbital": {"eV": 0.0, "percent_on_the_guest": 3}, "lowest_empty_orbital": {"eV": 1.23, "percent_on_the_guest": 0}}}}, "HSE06": {"moments_and_shares": "Hirshfeld's and Voronoi's, in our DFT code", "nearest_atoms_of_the_replaced_atom_Å": {"Sb": [2.64, 2.64, 2.64, 2.64]}, "by_charge": {"0": {"nearest_atoms_Å": {"Sb": [2.72, 2.72, 2.75, 2.75]}, "guest_off_its_site_Å": 0.0, "largest_move_of_a_host_atom_Å": 0.11, "the_cell's_moment_μB": 1, "moment_on_the_guest_μB": 0.04, "highest_filled_orbital": {"eV": -0.09, "percent_on_the_guest": 3}, "lowest_empty_orbital": {"eV": 0.18, "percent_on_the_guest": 4}}, "-1": {"nearest_atoms_Å": {"Sb": [2.71, 2.71, 2.71, 2.71]}, "guest_off_its_site_Å": 0.01, "largest_move_of_a_host_atom_Å": 0.07, "the_cell's_moment_μB": 0, "highest_filled_orbital": {"eV": -0.09, "percent_on_the_guest": 3}, "lowest_empty_orbital": {"eV": 1.64, "percent_on_the_guest": 0}}}}, "DD-RSH-CAM": {"moments_and_shares": "Hirshfeld's and Voronoi's, in our DFT code", "nearest_atoms_of_the_replaced_atom_Å": {"Sb": [2.64, 2.64, 2.64, 2.64]}, "by_charge": {"0": {"nearest_atoms_Å": {"Sb": [2.72, 2.72, 2.75, 2.75]}, "guest_off_its_site_Å": 0.0, "largest_move_of_a_host_atom_Å": 0.11, "the_cell's_moment_μB": 1, "moment_on_the_guest_μB": 0.04, "highest_filled_orbital": {"eV": -0.06, "percent_on_the_guest": 3}, "lowest_empty_orbital": {"eV": 0.25, "percent_on_the_guest": 4}}, "-1": {"no_atom_moved_in_this_functional": true, "nearest_atoms_Å": {"Sb": [2.72, 2.72, 2.73, 2.73]}, "guest_off_its_site_Å": 0.01, "largest_move_of_a_host_atom_Å": 0.08, "the_cell's_moment_μB": 0, "highest_filled_orbital": {"eV": -0.04, "percent_on_the_guest": 4}, "lowest_empty_orbital": {"eV": 1.64, "percent_on_the_guest": 0}}}}}, "structure": {"host": {"relaxed_in": "r²SCAN+rVV10", "relaxed_by": "our DFT code", "cell": {"a": 6.105}, "sites": [["Ga", "4a", 0, 0, 0], ["Sb", "4c", 0.25, 0.25, 0.25]], "starting_structure": "a calculated one from the Materials Project"}, "defect_in_r²SCAN+rVV10": {"supercell_vectors_Å": [[9.157, 0.0, -9.157], [0.0, 9.157, -9.157], [9.157, 9.157, 0.0]], "the_16_nearest_atoms_from_the_guest_by_charge_Å": {"-1": [["Sb", 1.57, 1.57, 1.57], ["Sb", -1.57, 1.57, -1.57], ["Sb", -1.58, -1.57, 1.58], ["Sb", 1.58, -1.57, -1.58], ["Ga", -3.05, 0.01, -3.05], ["Ga", 0.02, 3.05, 3.06], ["Ga", -0.02, 3.05, -3.06], ["Ga", 3.05, 0.01, 3.05], ["Ga", 3.06, 3.05, 0.02], ["Ga", -3.06, 3.05, -0.02], ["Ga", -3.05, -3.06, 0.03], ["Ga", 0.03, -3.07, -3.05], ["Ga", -0.02, -3.06, 3.06], ["Ga", 3.06, -3.06, -0.02], ["Ga", 3.06, -0.03, -3.06], ["Ga", -3.06, -0.03, 3.06]]}}}, "notes": {"on all the methods": ["Charges from +1 to −1 were calculated, in a supercell of 54 atoms whose images lie 12.9 Å apart. There, at one mean-value k-point, away from Γ, VASP relaxed twelve defect structures with PBEsol, and then, with r²SCAN+rVV10, the best at each charge that the defect held. A relaxation stops, often at its first step in the second functional, once it is predicted to gain under 4 meV more in the first or 8 meV in the second (16 after its first step), and that gain is counted. One that runs out of steps may have up to 50 meV left. The size correction (after Kumagai and Oba) uses a static permittivity of 16.3. Across a direct gap of only 0.53 eV that permittivity may be too large, and so the correction too small. Of the structures in PBEsol, 4 began from random distortions, at a charge of −1. Where PBEsol left other forms near the best there, the lowest few were relaxed in r²SCAN+rVV10 too. That stage found no clearly lower state that is counted.", "Only the nearest neighbours are listed, so longer bonds may be left out.", "Every value leaves out spin–orbit coupling, which in r²SCAN+rVV10 narrows the host's gap by 0.22 eV (42%).", "The host was relaxed with its symmetry kept. On a coarser k-mesh that both codes took, VASP's gap with the supercell's PAW files differs from our DFT code's in HSE06 by +0.007 eV (+0.8%), and in DD-RSH-CAM by +0.060 eV (+5.9%). The conduction-band bottom is set by our DFT code's gap, so depths below it from VASP's cells would change by as much against VASP's own.", "DD-RSH-CAM's share of exact exchange comes from the electronic permittivity in r²SCAN, and wasn't made self-consistent. Fitted to the screening in the random-phase approximation on r²SCAN's bands, its inverse range is 1.16 Å⁻¹.", "The search can still miss a lower structure. In 91 settled defects of a random sample, twelve further random starting structures at each charge that they held lowered the least energy at some Fermi level by over 0.1 eV in 11, in r²SCAN's first supercell. The median of those falls was 0.4 eV (17% of the gap), and the largest 1.9 eV. Counting unstable charges too, 27 of 424 states fell by over 0.1 eV. This record's values include no such further random structures.", "To scale any error here, 0.1 eV is 11% of this crystal's gap in HSE06. The tests and other runs of ours that the methods' notes cite mostly used earlier builds of the programs."], "on r²SCAN+rVV10": ["Aligned by the mean electrostatic potential, HSE06's valence-band top lies 0.20 eV below r²SCAN+rVV10's, and its conduction-band bottom 0.18 eV above r²SCAN+rVV10's, whose gap is 0.50 eV with the supercell's settings. Unless it is said below, a deep level stays put while those edges move, so its depth changes by that edge's shift.", "With r²SCAN+rVV10, VASP also relaxed the states that are stable or nearly so in a larger supercell, of 128 atoms whose images lie 17.3 Å apart, and corrected them likewise. That changed their energies by −0.05 eV at −1. In that cell they and the perfect crystal were last relaxed with four k-points in place of one, which by itself changed their energies by up to 0.01 eV. The results include those changes, while the structures are the first cell's. Any other charge takes the change of the nearest one that was repeated. Counting from the valence-band top, the first cell alone gave (0/−1) shallow, about 0.016 eV from the valence-band top by a hydrogen-like model.", "The level (0/−1) is shallow: no deeper state of its hole was found by a search that began in PBEsol, and a hydrogen-like model with a calculated band mass of 0.31 free-electron masses binds it by roughly 0.016 eV.", "At a charge of −1, it has 4 Sb at 2.73 Å, where Ga had 4 Sb at 2.64 Å.", "With the Fermi level less than 0.17 eV below the conduction-band bottom its energy is below zero, so it would form until it had pushed the Fermi level back.", "The chemical potentials rest on energies at 0 K in r²SCAN+rVV10, by our DFT code, of the elements, the host and any competing phases, each relaxed within its symmetry and searched for lower magnetic states in small cells. Those phases were picked from lists of known and predicted crystals by earlier calculations and learned potentials' estimates, so one may have been missed. Unmeasured cells that seem to be only the host with a little of the guest weren't counted.", "The formation energy depends only on the difference between the two chemical potentials, and other pairs may give the same."], "on HSE06": ["Our DFT code then relaxed the perfect cell and two of the defect's structures in HSE06, on the same lattice but without dispersion forces. The perfect cell's atoms hardly moved. The valence-band top is the perfect cell's highest level, moved by HSE06's step from its k-point to the true top, and the gap of 0.9 eV is HSE06's by our DFT code.", "A carrier is widely spread in the hybrid. In so small a cell such a hole's exchange with itself and the size correction tend to make its level too deep, and it may really be shallow.", "At each structure's end our DFT code searched for a lower electronic state, with the net spin free. The atoms were held in that search, so it can miss a state that is lower only once they have moved. For the states that count it found none more than 0.03 eV lower.", "With r²SCAN+rVV10, VASP also relaxed the states that are stable or nearly so in a larger supercell, of 128 atoms whose images lie 17.3 Å apart, and corrected them likewise. That changed their energies by −0.05 eV at −1. In that cell they and the perfect crystal were last relaxed with four k-points in place of one, which by itself changed their energies by up to 0.01 eV. HSE06 wasn't run in that cell, and its energies at those charges are given the same changes. Any other charge takes the change of the nearest one that was repeated.", "As the Fermi level rises through the gap, the defect's charge goes from 0 to −1. (0/−1) lies 0.11 eV above the valence-band top and 0.77 eV below the conduction-band bottom. No positive state was found to be stable in the gap.", "Counting from the valence-band top, the study from r²SCAN+rVV10's energies, in the same gap, has (0/−1) shallow, about 0.016 eV from the valence-band top by a hydrogen-like model.", "At a charge of −1, it has 4 Sb at 2.71 Å, where Ga had 4 Sb at 2.64 Å. At a charge of 0, with one unpaired electron, it has 4 Sb at 2.72 to 2.75 Å, where Ga had 4 Sb at 2.64 Å.", "The defect's own relaxation in HSE06 gained 0.01 eV at 0 and 0.00 eV at −1. At a charge of 0 a carrier has a wide orbital, which in so small a cell gains up to 0.09 eV too much by exchange with itself, so it may be bound that much less."], "on DD-RSH-CAM": ["Our DFT code then relaxed the perfect cell and two of the defect's structures in DD-RSH-CAM, on the same lattice but without dispersion forces. The perfect cell's atoms hardly moved. The valence-band top is the perfect cell's highest level, moved by DD-RSH-CAM's step from its k-point to the true top, and the gap of 1.0 eV is DD-RSH-CAM's by our DFT code. DD-RSH-CAM's share of exact exchange falls from 100% at short range to 7% at long range, which is the inverse of the crystal's electronic permittivity, and is half way between at 0.4 Å.", "A carrier is widely spread in the hybrid. In so small a cell such a hole's exchange with itself and the size correction tend to make its level too deep, and it may really be shallow.", "At each structure's end our DFT code searched for a lower electronic state, with the net spin free. The atoms were held in that search, so it can miss a state that is lower only once they have moved. For the states that count it found none more than 0.03 eV lower.", "With r²SCAN+rVV10, VASP also relaxed the states that are stable or nearly so in a larger supercell, of 128 atoms whose images lie 17.3 Å apart, and corrected them likewise. That changed their energies by −0.05 eV at −1. In that cell they and the perfect crystal were last relaxed with four k-points in place of one, which by itself changed their energies by up to 0.01 eV. DD-RSH-CAM wasn't run in that cell, and its energies at those charges are given the same changes. Any other charge takes the change of the nearest one that was repeated.", "As the Fermi level rises through the gap, the defect's charge goes from 0 to −1. (0/−1) lies 0.17 eV above the valence-band top and 0.85 eV below the conduction-band bottom. No positive state was found to be stable in the gap.", "Counting from the valence-band top, the study from r²SCAN+rVV10's energies, in HSE06's gap of 0.9 eV, has (0/−1) shallow, about 0.016 eV from the valence-band top by a hydrogen-like model.", "At a charge of −1, it has 4 Sb at 2.73 Å, where Ga had 4 Sb at 2.64 Å. At a charge of 0, with one unpaired electron, it has 4 Sb at 2.72 to 2.75 Å, where Ga had 4 Sb at 2.64 Å.", "The defect's own relaxation in DD-RSH-CAM gained 0.01 eV at 0 and 0.00 eV at −1. At a charge of 0 a carrier has a wide orbital, which in so small a cell gains up to 0.11 eV too much by exchange with itself, so it may be bound that much less.", "The following capture's numbers are only for information, and aren't settled, since a carrier has a wide orbital, which so small a cell confines. At a charge of 0 the defect can capture an electron from the conduction-band bottom, which frees 0.85 eV. The atoms then move, by 0.8 amu^½ Å in mass-weighted distance, and give 0.05 eV to phonons, so the emission peaks at 0.80 eV. They relax too little within the cell for the phonons' energy to be told from noise, but by a classical estimate the band is 0.12 eV wide at half its height at 300 K. As it came, that energy is 24 meV, for a Huang–Rhys factor of 2.0, which is only for information. The two states' parabolas cross 3.4 eV up, which is the classical barrier to capture without light. Any error in DD-RSH-CAM's gap passes into these energies."]}, "run_times": ["HSE06 single point, with a search for lower states, in our DFT code (54 atoms): 175 s on 8 vCPUs (AMD EPYC).", "HSE06 relaxation, with a search for lower states, in our DFT code, 3 runs (54 atoms): 77 to 825 s each on 8 vCPUs (AMD EPYC, Intel Xeon).", "HSE06 band edges of the host in our DFT code (2 atoms): 7 s on 16 vCPUs (AMD EPYC).", "DD-RSH-CAM single point, with a search for lower states, in our DFT code, 2 runs (54 atoms): 210 to 216 s each on 8 vCPUs (AMD EPYC, Intel Xeon).", "DD-RSH-CAM relaxation, with a search for lower states, in our DFT code, 3 runs (54 atoms): 134 to 721 s each on 8 vCPUs (AMD EPYC).", "DD-RSH-CAM band edges of the host in our DFT code (2 atoms): 6 s on 16 vCPUs (AMD EPYC).", "HSE06 single point of a reference in our DFT code, 2 runs (2 to 4 atoms): 17 to 23 s each on 8 vCPUs (AMD EPYC).", "r²SCAN+rVV10 single point, with a search for lower states, in our DFT code, 2 runs (54 atoms): 69 to 143 s each on 8 vCPUs (Intel Xeon).", "r²SCAN+rVV10 single point of a reference in our DFT code, 2 runs (2 to 4 atoms): 3 to 4 s each on 8 vCPUs (AMD EPYC)."]}